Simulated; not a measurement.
{"formula": "K2SnO2", "space_group": "P2_12_12_1", "property": "infrared spectrum", "method": {"name": "r²SCAN, from the harmonic vibrations at Γ and the Born charges", "program": "dft", "known_error": "In our tests of r²SCAN on 200 measured infrared and Raman lines of 41 crystals, half of the frequencies were within 1.6% and nine in ten within 7%, soft ones worst, but no intensity was compared with a measurement."}, "notes": ["By symmetry, the optical modes are 15A, seen in Raman spectra alone; and 14B1 + 14B2 + 14B3, seen in both Raman and infrared spectra.", "Only a few kinds of bond are examined in naming a mode's motion, so it may also stretch others.", "The lines are at their harmonic, transverse frequencies. Stability away from Γ wasn't calculated. Intensities are areas, averaged over directions and for a mole of the formula as it's written. A relative one has the largest as 100, and is null where symmetry forbids the line. Brackets give the direction of the field that is absorbed. Only the main shares of the kinetic energy are given.", "The values leave out spin–orbit coupling.", "The remaining notes are on the crystal's structure and ground state.", "The gap in r²SCAN is typically 20 to 30% too narrow, by our tests."], "caution": "Some of these results are doubtful; see the notes after them.", "structure": {"cell": {"a": 5.574, "b": 7.226, "c": 10.799}, "sites": [["K", "4a", -0.0007, 0.1367, 0.2372], ["K", "4a", 0.0068, 0.1129, 0.9176], ["Sn", "4a", 0.0092, 0.608, 0.94], ["O", "4a", 0.0132, 0.4091, 0.0694], ["O", "4a", 0.1308, 0.3159, 0.4487]], "relaxed_in": "r²SCAN", "starting_structure": "a calculated one from the Materials Cloud three-dimensional crystals database, as copied in the data set Massive Atomic Diversity"}, "values": {"infrared_active_lines": 42, "strongest_line_cm-1": 489, "its_intensity_km_per_mol": 561, "total_intensity_km_per_mol": 2143, "highest_polar_longitudinal_frequency_cm-1": 624, "lines": [{"frequency_cm-1": 41, "symmetry": "A", "relative_intensity": null, "raman_active": true, "kinetic_energy": "Sn 65%, K 20%, O 15%"}, {"frequency_cm-1": 46, "symmetry": "B1 (∥ c)", "relative_intensity": 0, "raman_active": true, "kinetic_energy": "Sn 72%, K 15%"}, {"frequency_cm-1": 54, "symmetry": "B2 (∥ b)", "relative_intensity": 3, "raman_active": true, "kinetic_energy": "K 48%, Sn 40%"}, {"frequency_cm-1": 64, "symmetry": "A", "relative_intensity": null, "raman_active": true, "kinetic_energy": "K 84%"}, {"frequency_cm-1": 68, "symmetry": "B3 (∥ a)", "relative_intensity": 0, "raman_active": true, "kinetic_energy": "K 41%, Sn 37%, O 23%"}, {"frequency_cm-1": 75, "symmetry": "B2 (∥ b)", "relative_intensity": 0, "raman_active": true, "kinetic_energy": "K 97%"}, {"frequency_cm-1": 75, "symmetry": "B1 (∥ c)", "relative_intensity": 0, "raman_active": true, "kinetic_energy": "K 98%"}, {"frequency_cm-1": 77, "symmetry": "A", "relative_intensity": null, "raman_active": true, "kinetic_energy": "K 51%, Sn 26%, O 22%"}, {"frequency_cm-1": 81, "symmetry": "A", "relative_intensity": null, "raman_active": true, "kinetic_energy": "K 80%, Sn 15%"}, {"frequency_cm-1": 85, "symmetry": "B3 (∥ a)", "relative_intensity": 5, "raman_active": true, "kinetic_energy": "K 51%, Sn 35%"}, {"frequency_cm-1": 97, "symmetry": "B2 (∥ b)", "relative_intensity": 1, "raman_active": true, "kinetic_energy": "Sn 48%, K 40%"}, {"frequency_cm-1": 99, "symmetry": "B3 (∥ a)", "relative_intensity": 2, "raman_active": true, "kinetic_energy": "K 70%, Sn 22%"}, {"frequency_cm-1": 101, "symmetry": "A", "relative_intensity": null, "raman_active": true, "kinetic_energy": "Sn 46%, K 42%"}, {"frequency_cm-1": 102, "symmetry": "B1 (∥ c)", "relative_intensity": 0, "raman_active": true, "kinetic_energy": "K 69%, O 18%"}, {"frequency_cm-1": 103, "symmetry": "B3 (∥ a)", "relative_intensity": 0, "raman_active": true, "kinetic_energy": "Sn 48%, K 43%"}, {"frequency_cm-1": 114, "symmetry": "B2 (∥ b)", "relative_intensity": 0, "raman_active": true, "kinetic_energy": "K 79%"}, {"frequency_cm-1": 117, "symmetry": "A", "relative_intensity": null, "raman_active": true, "kinetic_energy": "K 55%, Sn 34%"}, {"frequency_cm-1": 119, "symmetry": "B2 (∥ b)", "relative_intensity": 0, "raman_active": true, "kinetic_energy": "K 79%, Sn 16%"}, {"frequency_cm-1": 123, "symmetry": "B1 (∥ c)", "relative_intensity": 0, "raman_active": true, "kinetic_energy": "K 58%, Sn 34%"}, {"frequency_cm-1": 130, "symmetry": "A", "relative_intensity": null, "raman_active": true, "kinetic_energy": "K 81%"}, {"frequency_cm-1": 130, "symmetry": "B2 (∥ b)", "relative_intensity": 0, "raman_active": true, "kinetic_energy": "K 68%, Sn 23%"}, {"frequency_cm-1": 134, "symmetry": "B1 (∥ c)", "relative_intensity": 8, "raman_active": true, "kinetic_energy": "K 85%"}, {"frequency_cm-1": 135, "symmetry": "B3 (∥ a)", "relative_intensity": 0, "raman_active": true, "kinetic_energy": "K 81%, Sn 16%"}, {"frequency_cm-1": 144, "symmetry": "A", "relative_intensity": null, "raman_active": true, "kinetic_energy": "K 84%"}, {"frequency_cm-1": 145, "symmetry": "B1 (∥ c)", "relative_intensity": 1, "raman_active": true, "kinetic_energy": "K 67%, Sn 25%"}, {"frequency_cm-1": 151, "symmetry": "B3 (∥ a)", "relative_intensity": 3, "raman_active": true, "kinetic_energy": "K 69%, Sn 18%"}, {"frequency_cm-1": 156, "symmetry": "B3 (∥ a)", "relative_intensity": 0, "raman_active": true, "kinetic_energy": "K 97%"}, {"frequency_cm-1": 162, "symmetry": "B2 (∥ b)", "relative_intensity": 2, "raman_active": true, "kinetic_energy": "K 62%, Sn 32%"}, {"frequency_cm-1": 167, "symmetry": "B2 (∥ b)", "relative_intensity": 0, "raman_active": true, "kinetic_energy": "K 65%, Sn 24%"}, {"frequency_cm-1": 170, "symmetry": "B1 (∥ c)", "relative_intensity": 0, "raman_active": true, "kinetic_energy": "K 54%, Sn 32%"}, {"frequency_cm-1": 173, "symmetry": "A", "relative_intensity": null, "raman_active": true, "kinetic_energy": "K 55%, O 29%, Sn 16%"}, {"frequency_cm-1": 179, "symmetry": "B3 (∥ a)", "relative_intensity": 11, "raman_active": true, "kinetic_energy": "O 67%, K 33%"}, {"frequency_cm-1": 181, "symmetry": "B1 (∥ c)", "relative_intensity": 4, "raman_active": true, "kinetic_energy": "K 87%"}, {"frequency_cm-1": 181, "symmetry": "A", "relative_intensity": null, "raman_active": true, "kinetic_energy": "O 50%, K 42%"}, {"frequency_cm-1": 193, "symmetry": "B3 (∥ a)", "relative_intensity": 0, "raman_active": true, "kinetic_energy": "K 73%, Sn 20%"}, {"frequency_cm-1": 204, "symmetry": "B2 (∥ b)", "relative_intensity": 17, "raman_active": true, "kinetic_energy": "O 72%, K 23%"}, {"frequency_cm-1": 207, "symmetry": "B1 (∥ c)", "relative_intensity": 1, "raman_active": true, "kinetic_energy": "O 67%, K 28%"}, {"frequency_cm-1": 244, "symmetry": "B1 (∥ c)", "relative_intensity": 0, "raman_active": true, "kinetic_energy": "O 88%"}, {"frequency_cm-1": 244, "symmetry": "B2 (∥ b)", "relative_intensity": 2, "raman_active": true, "kinetic_energy": "O 89%"}, {"frequency_cm-1": 264, "symmetry": "A", "relative_intensity": null, "raman_active": true, "kinetic_energy": "O 90%"}, {"frequency_cm-1": 266, "symmetry": "B3 (∥ a)", "relative_intensity": 8, "raman_active": true, "kinetic_energy": "O 91%"}, {"frequency_cm-1": 296, "symmetry": "A", "relative_intensity": null, "raman_active": true, "kinetic_energy": "O 92%"}, {"frequency_cm-1": 304, "symmetry": "B3 (∥ a)", "relative_intensity": 19, "raman_active": true, "kinetic_energy": "O 89%"}, {"frequency_cm-1": 323, "symmetry": "B1 (∥ c)", "relative_intensity": 21, "raman_active": true, "kinetic_energy": "O 92%"}, {"frequency_cm-1": 327, "symmetry": "B3 (∥ a)", "relative_intensity": 5, "raman_active": true, "kinetic_energy": "O 77%, Sn 22%"}, {"frequency_cm-1": 329, "symmetry": "B2 (∥ b)", "relative_intensity": 1, "raman_active": true, "kinetic_energy": "O 92%"}, {"frequency_cm-1": 331, "symmetry": "A", "relative_intensity": null, "raman_active": true, "kinetic_energy": "O 77%, Sn 22%"}, {"frequency_cm-1": 385, "symmetry": "B1 (∥ c)", "relative_intensity": 12, "raman_active": true, "kinetic_energy": "O 85%"}, {"frequency_cm-1": 397, "symmetry": "B2 (∥ b)", "relative_intensity": 18, "raman_active": true, "kinetic_energy": "O 86%"}, {"frequency_cm-1": 488, "symmetry": "A", "relative_intensity": null, "raman_active": true, "kinetic_energy": "O 93%", "motion": "stretches Sn–O"}, {"frequency_cm-1": 489, "symmetry": "B3 (∥ a)", "relative_intensity": 100, "raman_active": true, "kinetic_energy": "O 93%", "motion": "stretches Sn–O"}, {"frequency_cm-1": 509, "symmetry": "B1 (∥ c)", "relative_intensity": 10, "raman_active": true, "kinetic_energy": "O 88%", "motion": "stretches Sn–O"}, {"frequency_cm-1": 514, "symmetry": "B2 (∥ b)", "relative_intensity": 87, "raman_active": true, "kinetic_energy": "O 90%", "motion": "stretches Sn–O"}, {"frequency_cm-1": 563, "symmetry": "A", "relative_intensity": null, "raman_active": true, "kinetic_energy": "O 90%", "motion": "stretches Sn–O"}, {"frequency_cm-1": 569, "symmetry": "B3 (∥ a)", "relative_intensity": 0, "raman_active": true, "kinetic_energy": "O 90%", "motion": "stretches Sn–O"}, {"frequency_cm-1": 597, "symmetry": "B1 (∥ c)", "relative_intensity": 35, "raman_active": true, "kinetic_energy": "O 94%", "motion": "stretches Sn–O"}, {"frequency_cm-1": 619, "symmetry": "B2 (∥ b)", "relative_intensity": 0, "raman_active": true, "kinetic_energy": "O 93%", "motion": "stretches Sn–O"}]}, "ground_state": {"method": "r²SCAN", "program": "dft", "energy_above_hull_meV_per_atom": 0, "magnetic_order": "none"}, "notes_on_the_results": {"notes": ["The second strongest line, at 514 cm⁻¹, is 87% as strong as the strongest, so a small error could make them change places.", "The Born charges, as means over directions and each element's atoms, are 1.16 for K, 1.71 for Sn and −2.02 for O. A line's dipole needn't follow from the mean Born charges, since their principal values run from 0.87 to 1.44 for K, from 1.33 to 2.20 for Sn and from −3.72 to −1.03 for O."]}, "run_times": {"this_property": ["r²SCAN DFPT Γ-point phonons, permittivity and Born charges with their ground state (20 atoms, 36 k-points, further k-points of its own for the field's response): 6 s on one H100 GPU."]}}